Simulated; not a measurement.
{"formula": "MnFe", "space_group": "Pmma", "property": "electron–phonon coupling and superconductivity", "method": {"name": "An attempt at harmonic phonons and their coupling to the electrons by linear response in r²SCAN, without spin–orbit coupling, and then at the isotropic Eliashberg equations, with an assumed μ* of 0.13, the conventional value (arXiv:cond-mat/9604124), which we take at the phonons' root mean square energy", "program": "dft", "known_error": "In our tests on 39 superconductors it gave 0.3 to 5.5 times the measured transition temperature, and typically 1.3 times, on 20 its λ was typically 1.5 times the value inferred from experiment, and a few metals that hardly superconduct, or don't, got transitions of up to 12 K."}, "notes": ["The DFT code relaxed the crystal again in r²SCAN, where its volume is 24.4% smaller and its atoms move by up to 0.18 Å. Linear response gave its harmonic phonons and their coupling to the electrons, on a mesh that stands for a supercell 12 Å wide. The electrons' smearing of 0.4 eV, with which the phonons were calculated, can hide a weak charge-density wave. For the sums over the Fermi surface, the phonons and their coupling were interpolated onto a much denser mesh.", "Spin fluctuations are left out, and if they are strong here they would lower the transition, or remove it.", "The remaining notes are on the crystal's structure and ground state.", "r²SCAN puts the magnetic metals Cr, Fe and Co too low in energy beside many of their compounds, so one that has been made can seem unstable, most of all where that element is among its competing phases.", "r²SCAN can give a metal moments that are too large, or that the real one lacks, and can choose the wrong order.", "r²SCAN's large moments on Mn made several metals' volumes over 5% too large in our tests."], "caution": "Some of these results are doubtful; see the notes after them.", "structure": {"cell": {"a": 4.283, "b": 2.666, "c": 4.68}, "sites": [["Mn", "2e", 0.25, 0, 0.1474], ["Fe", "2f", 0.25, 0.5, 0.6319]], "relaxed_in": "r²SCAN", "starting_structure": "a calculated one from the Open Quantum Materials Database"}, "values": {"electron_phonon_coupling_lambda": null, "superconducting_temperature_K": null}, "ground_state": {"method": "r²SCAN", "program": "dft", "energy_above_hull_meV_per_atom": 138, "magnetic_order": "antiferromagnetic"}, "notes_on_the_results": {"notes": ["No value is given. The ground state has moments, which a run in PBEsol didn't keep, and this calculation is of the crystal without them.", "The run's numbers follow all the same. They may be far off.", "Coupling: λ = 0.62, with 1.19 states per eV per atom at r²SCAN's Fermi level. The density of states is averaged over much less than 0.1 eV, and a mean over that range differs from it. The phonons that couple have a logarithmic mean of 27.6 meV and a root mean square of 29.2 meV, so λ⟨ω²⟩ = 523 meV². That product goes inversely as the mass of the atoms that move, so it weighs light atoms most, and compares the strength of scattering only between crystals of like masses. The highest phonon is 42.4 meV.", "Phonons under 28.2 meV give half of λ. By wavevector, the 40% of the zone that couples most strongly gives half. The three lowest of the 12 branches give 29%. By the atoms that move, Mn gives 0.32 and Fe gives 0.30.", "Transition: the isotropic Eliashberg equations give 5.3 K with an assumed repulsion of μ* = 0.13 at the phonons' root mean square energy, 7.7 K with 0.10 and 3.4 K with 0.16. McMillan's formula gives 5.6 K, and Allen and Dynes's 5.8 K.", "The anisotropic equations, which let the gap vary over the Fermi surface as it can in a clean crystal, and follow the density of states away from the Fermi level, give 5.9 K. At a quarter of that temperature, the middle 90% of the states at the Fermi level have gaps of 0.71 to 1.13 meV, a spread of 48% of their mean.", "The coupling makes the electrons 1 + λ = 1.62 times as heavy, and with that their heat capacity over the temperature is γ = 9.09 mJ/(mol K²) per formula unit. The bands alone give a plasma energy of E = 6.2 eV and a Fermi speed of v = 0.36 × 10⁶ m/s, in the mean over directions. Without defects, the London penetration depth is then ħc√(1 + λ)/E = 40 nm. Mitrović's fit gives a superconducting gap of Δ = 0.813 meV for the isotropic transition, and so a coherence length of ħv/(πΔ(1 + λ)) = 56.7 nm.", "With an eighth of the points on the mesh for the Fermi surface, λ comes out within 1%, and the transition within 0.1 K. The full mesh's density of states is within 3% of the converged one. The phonons' own mesh wasn't refined. The phonons were calculated directly at none of the wavevectors that would double the primitive cell, so an instability there could be missed.", "The remaining notes are on the crystal's structure and ground state.", "Another structure of this formula, one from the Materials Project in space group P4/mmm, lies 23 meV per atom below the crystal.", "Against the structure on which the magnetic orders were first compared, the lowest one's relaxation strains the crystal by up to 2.9% and shifts atoms by up to 0.12 Å."]}, "run_times": {"this_property": ["r²SCAN single point (4 atoms, 168 k-points): 5 s on 4 vCPUs (Intel Xeon).", "r²SCAN relaxation, 2 runs (4 atoms): 10 s (924 k-points, 4 steps) and 16 s (672 k-points, 8 steps) on 4 vCPUs (Intel Xeon).", "r²SCAN relaxation (4 atoms, 5,016 k-points, 4 steps): 16 s on 16 vCPUs (AMD EPYC).", "r²SCAN DFPT electron–phonon coupling with its ground state, Boltzmann resistivity and Eliashberg equations (4 atoms, 1,215 k-points, 45-point q-mesh, 23,040-point fine k- and q-mesh): 18 min on 60 vCPUs (AMD EPYC).", "Together these used 18 vCPU-hours."]}}